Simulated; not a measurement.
{"formula": "C22H16Cl2CuN8O8", "space_group": "P-1", "property": "electric field gradients and quadrupole couplings", "method": {"name": "r²SCAN+rVV10", "program": "dft", "known_error": "In our tests on 74 crystals, none a known magnet or with a U, 83 quadrupole couplings lay typically 10% from the measured ones, but small ones can be far off, and in four salts with nearly degenerate d orbitals Fe's Mössbauer splittings were mostly 1.6 to 3 times too large."}, "notes": ["The gradients are for atoms at rest. Vzz is the tensor's principal value of largest size. A coupling is the size of eQVzz/h, for the isotope's tabulated quadrupole moment Q (Stone, IAEA, INDC(NDS)-0833, 2021). A site's number counts its element's sites in the structure's order.", "The gradients are those of the magnetic state, whose order, uneven filling of the orbitals or slight distortion can give a site a gradient or an asymmetry that the structure's symmetry forbids. Where it makes a site's atoms differ, the largest is given. An NQR line leaves out the hyperfine field of that order, which would split it.", "Our tests had no ²H, and no ¹⁴N in a molecule. Where water or a CH₃, NH₃ or NH₄ group turns, a measured coupling is an average, and can be far smaller.", "The remaining notes are on the crystal's structure and ground state.", "Without a U, the gap in r²SCAN+rVV10 of a compound with moments on an open d shell can be several times too narrow.", "r²SCAN+rVV10 can choose the wrong magnetic order, or give one to a crystal that really has none."], "caution": "Some of these results are doubtful; see the notes after them.", "values": {"sites": {"Cu": {"Vzz_1e21_V_per_m2": -10.3, "asymmetry": 0.12, "Vzz_axis": "at 90° to its shortest bond (to N)", "isotope": "63Cu", "quadrupole_coupling_size_MHz": 55.0, "highest_NQR_line_MHz": 27.6}, "C1": {"Vzz_1e21_V_per_m2": -2.0, "asymmetry": 0.68}, "C2": {"Vzz_1e21_V_per_m2": 2.99, "asymmetry": 0.28}, "C3": {"Vzz_1e21_V_per_m2": 1.73, "asymmetry": 0.72}, "C4": {"Vzz_1e21_V_per_m2": 3.39, "asymmetry": 0.2}, "C5": {"Vzz_1e21_V_per_m2": 2.75, "asymmetry": 0.56}, "C6": {"Vzz_1e21_V_per_m2": -3.36, "asymmetry": 0.14}, "C7": {"Vzz_1e21_V_per_m2": 4.03, "asymmetry": 0.08}, "C8": {"Vzz_1e21_V_per_m2": 3.57, "asymmetry": 0.94}, "C9": {"Vzz_1e21_V_per_m2": 3.33, "asymmetry": 0.17}, "C10": {"Vzz_1e21_V_per_m2": 2.81, "asymmetry": 0.14}, "C11": {"Vzz_1e21_V_per_m2": -2.67, "asymmetry": 0.44}, "O1": {"Vzz_1e21_V_per_m2": 20.0, "asymmetry": 0.07, "isotope": "17O", "quadrupole_coupling_size_MHz": 12.4, "highest_NQR_line_MHz": 3.71}, "O2": {"Vzz_1e21_V_per_m2": 19.7, "asymmetry": 0.04, "isotope": "17O", "quadrupole_coupling_size_MHz": 12.2, "highest_NQR_line_MHz": 3.65}, "O3": {"Vzz_1e21_V_per_m2": 19.4, "asymmetry": 0.03, "isotope": "17O", "quadrupole_coupling_size_MHz": 12.0, "highest_NQR_line_MHz": 3.6}, "O4": {"Vzz_1e21_V_per_m2": 19.5, "asymmetry": 0.03, "isotope": "17O", "quadrupole_coupling_size_MHz": 12.1, "highest_NQR_line_MHz": 3.62}, "N1": {"Vzz_1e21_V_per_m2": -5.29, "asymmetry": 0.15, "isotope": "14N", "quadrupole_coupling_size_MHz": 2.62, "highest_NQR_line_MHz": 2.06}, "N2": {"Vzz_1e21_V_per_m2": -5.88, "asymmetry": 0.77, "isotope": "14N", "quadrupole_coupling_size_MHz": 2.91, "highest_NQR_line_MHz": 2.74}, "N3": {"Vzz_1e21_V_per_m2": -3.74, "asymmetry": 0.3, "isotope": "14N", "quadrupole_coupling_size_MHz": 1.85, "highest_NQR_line_MHz": 1.53}, "N4": {"Vzz_1e21_V_per_m2": -8.37, "asymmetry": 0.72, "isotope": "14N", "quadrupole_coupling_size_MHz": 4.13, "highest_NQR_line_MHz": 3.85}, "H1": {"Vzz_1e21_V_per_m2": 2.9, "asymmetry": 0.08, "isotope": "2H", "quadrupole_coupling_size_MHz": 0.201, "highest_NQR_line_MHz": 0.155}, "H2": {"Vzz_1e21_V_per_m2": 2.86, "asymmetry": 0.05, "isotope": "2H", "quadrupole_coupling_size_MHz": 0.197, "highest_NQR_line_MHz": 0.151}, "H3": {"Vzz_1e21_V_per_m2": 2.77, "asymmetry": 0.07, "isotope": "2H", "quadrupole_coupling_size_MHz": 0.191, "highest_NQR_line_MHz": 0.147}, "H4": {"Vzz_1e21_V_per_m2": 2.89, "asymmetry": 0.13, "isotope": "2H", "quadrupole_coupling_size_MHz": 0.2, "highest_NQR_line_MHz": 0.156}, "H5": {"Vzz_1e21_V_per_m2": 2.81, "asymmetry": 0.03, "isotope": "2H", "quadrupole_coupling_size_MHz": 0.194, "highest_NQR_line_MHz": 0.147}, "H6": {"Vzz_1e21_V_per_m2": 2.89, "asymmetry": 0.03, "isotope": "2H", "quadrupole_coupling_size_MHz": 0.199, "highest_NQR_line_MHz": 0.151}, "H7": {"Vzz_1e21_V_per_m2": 2.58, "asymmetry": 0.07, "isotope": "2H", "quadrupole_coupling_size_MHz": 0.178, "highest_NQR_line_MHz": 0.137}, "H8": {"Vzz_1e21_V_per_m2": 2.84, "asymmetry": 0.07, "isotope": "2H", "quadrupole_coupling_size_MHz": 0.196, "highest_NQR_line_MHz": 0.151}, "Cl": {"Vzz_1e21_V_per_m2": 0.9, "asymmetry": 0.57, "isotope": "35Cl", "quadrupole_coupling_size_MHz": 1.78, "highest_NQR_line_MHz": 0.935}}}, "structure": {"cell": {"a": 7.329, "b": 8.921, "c": 9.683, "alpha": 93.07, "beta": 108.46, "gamma": 103.46}, "sites": [["Cu", "1a", 0, 0, 0], ["C", "2i", 0.049, 0.8092, 0.2329], ["C", "2i", 0.1354, 0.7431, 0.3551], ["C", "2i", 0.1615, 0.219, 0.8459], ["C", "2i", 0.2877, 0.5202, 0.1269], ["C", "2i", 0.3174, 0.6252, 0.0334], ["C", "2i", 0.3584, 0.4208, 0.7373], ["C", "2i", 0.3416, 0.7829, 0.4166], ["C", "2i", 0.3585, 0.9488, 0.2332], ["C", "2i", 0.4551, 0.8859, 0.3548], ["C", "2i", 0.4513, 0.4975, 0.2417], ["C", "2i", 0.4866, 0.2905, 0.9453], ["O", "2i", 0.0061, 0.2124, 0.1686], ["O", "2i", 0.032, 0.633, 0.642], ["O", "2i", 0.145, 0.9085, 0.6683], ["O", "2i", 0.2013, 0.2157, 0.4169], ["N", "2i", 0.1603, 0.9116, 0.1731], ["N", "2i", 0.221, 0.1437, 0.9594], ["N", "2i", 0.3276, 0.3149, 0.8313], ["N", "2i", 0.4191, 0.1852, 0.0218], ["H", "2i", 0.0471, 0.6632, 0.4036], ["H", "2i", 0.1396, 0.4517, 0.1149], ["H", "2i", 0.1987, 0.6486, 0.9444], ["H", "2i", 0.2301, 0.4351, 0.6518], ["H", "2i", 0.3839, 0.0805, 0.6001], ["H", "2i", 0.4129, 0.7344, 0.5132], ["H", "2i", 0.4413, 0.0313, 0.1822], ["H", "2i", 0.4249, 0.4131, 0.3142], ["Cl", "2i", 0.007, 0.2206, 0.3204]], "relaxed_in": "r²SCAN+rVV10", "starting_structure": "a measured one from the Crystallography Open Database"}, "ground_state": {"method": "r²SCAN+rVV10", "program": "dft", "energy_above_hull_meV_per_atom": 538, "magnetic_order": "ferromagnetic", "kind_of_order_is_decided_in_this_method": false}, "notes_on_the_results": {"notes": ["By Löwdin's projections, Cu's d orbitals hold 9.32 electrons, and dxy + dx²−y² − (dxz + dyz)/2 − dz² is −0.55, with z along the axis of Vzz. These counts move charge from anions to cations, so they compare only between sites with like neighbours, and to about 0.03 electron. A positive imbalance makes Vzz more positive, but uneven p orbitals, which aren't counted, often outweigh it.", "Where the asymmetry is near 1, Vzz's sign and axis say little.", "The remaining notes are on the crystal's structure and ground state.", "The magnetic order is undecided, since the lowest states are too close to rank with confidence. The spins lie 7.3 Å or more apart and hardly couple, so they would be paramagnetic at all but the lowest temperatures."]}, "run_times": {"this_property": ["r²SCAN+rVV10 single point with electric field gradients (57 atoms, 80 k-points, spin-polarised): 4.0 min on 16 vCPUs (Intel Xeon).", "r²SCAN+rVV10 single point (57 atoms, 80 k-points, spin-polarised): 2.6 min on 16 vCPUs (Intel Xeon).", "Together these used 1.8 vCPU-hours."]}}